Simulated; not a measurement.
{"formula": "CeNiGa2", "space_group": "Cmmm", "property": "electric field gradients and quadrupole couplings", "method": {"name": "r²SCAN", "program": "our DFT code", "known_error": "In our tests on 74 crystals, none a known magnet or with a U, 83 quadrupole couplings lay typically 10% from the measured ones, but small ones can be far off, and in four salts with nearly degenerate d orbitals Fe's Mössbauer splittings were mostly 1.6 to 3 times too large."}, "notes": ["The gradients are for atoms at rest. Vzz is the tensor's principal value of largest size. A coupling is the size of eQVzz/h, for the isotope's tabulated quadrupole moment Q (Stone, IAEA, INDC(NDS)-0833, 2021). A site's number counts its element's sites in the structure's order.", "Spin–orbit coupling is left out, which can move the gradients at and beside Ce. In our tests it moved some heavy elements' by next to nothing, and Bi's in Bi₂Se₃ by over half.", "The gradient at Ni is less sure than the known error says. In our repeats of gradients over 0.3 × 10²¹ V/m² that passed our other checks, our DFT code's and VASP's sizes differed by over a quarter at 17 of 48 sites of Ni and 12 of 44 of Ir, against 4% of all others.", "The gradients are those of the magnetic state, whose order, uneven filling of the orbitals or slight distortion can give a site a gradient or an asymmetry that the structure's symmetry forbids. Where it makes a site's atoms differ, the largest is given. An NQR line leaves out the hyperfine field of that order, which would split it.", "The remaining notes are on the crystal's structure and ground state.", "r²SCAN leaves the 4f electron of trivalent Ce at the Fermi level, which can make an insulator a metal. A partly filled 4f shell has several states in r²SCAN, and a calculation can end in one that is up to 0.1 eV per atom above the lowest.", "r²SCAN can give a metal moments that are too large, or that the real one lacks, and can choose the wrong order."], "caution": "Some of these results are doubtful; see the notes after them.", "values": {"sites": {"Ce": {"Vzz_1e21_V_per_m2": null}, "Ni": {"Vzz_1e21_V_per_m2": -3.25, "asymmetry": 0.16, "isotope": "61Ni", "quadrupole_coupling_size_MHz": 12.7, "highest_NQR_line_MHz": 6.39}, "Ga1": {"Vzz_1e21_V_per_m2": 9.9, "asymmetry": 0.31, "Vzz_axis": "along a", "isotope": "69Ga", "quadrupole_coupling_size_MHz": 40.9, "highest_NQR_line_MHz": 20.8}, "Ga2": {"Vzz_1e21_V_per_m2": 9.93, "asymmetry": 0.21, "Vzz_axis": "along c", "isotope": "69Ga", "quadrupole_coupling_size_MHz": 41.1, "highest_NQR_line_MHz": 20.7}, "Ga3": {"Vzz_1e21_V_per_m2": -4.77, "asymmetry": 0.76, "Vzz_axis": "along b (towards a neighbouring Ni)", "isotope": "69Ga", "quadrupole_coupling_size_MHz": 19.7, "highest_NQR_line_MHz": 10.8}}}, "structure": {"cell": {"a": 4.176, "b": 17.429, "c": 4.165}, "sites": [["Ce", "4i", 0, 0.3586, 0], ["Ni", "4j", 0, 0.0725, 0.5], ["Ga", "2a", 0, 0, 0], ["Ga", "2c", 0.5, 0, 0.5], ["Ga", "4j", 0, 0.2096, 0.5]], "relaxed_in": "r²SCAN", "starting_structure": "a calculated one from the Materials Project"}, "ground_state": {"method": "r²SCAN", "program": "our DFT code", "energy_above_hull_meV_per_atom": 0, "magnetic_order": "antiferromagnetic", "kind_of_order_is_decided_in_this_method": false}, "notes_on_the_results": {"notes": ["In 10²¹ V/m², Vzz comes out as −1.81 (asymmetry 0.92) at Ce. That isn't given as a value, since the f shell may be partly filled, and this calculation can't be relied on for which of its orbitals are filled.", "By Löwdin's projections, Ga1's p orbital along the axis of Vzz holds 0.66 electrons, and the two across it 0.85 each on average; Ga2's p orbital along the axis of Vzz holds 0.66 electrons, and the two across it 0.86 each on average; Ga3's p orbital along the axis of Vzz holds 0.85 electrons, and the two across it 0.76 each on average. These counts move charge from anions to cations, so they compare only between sites with like neighbours, and to about 0.03 electron. In our tests such counts followed large changes of a gradient, but not always those of about 10%.", "At Ni, a coarser mesh of k-points may change the gradient by up to a quarter, or by 0.04 × 10²¹ V/m² where it is small.", "Where the asymmetry is near 1, Vzz's sign and axis say little.", "The remaining notes are on the crystal's structure and ground state.", "The magnetic order is undecided, since the lowest states are too close to rank with confidence.", "A distortion to a lower symmetry strains the crystal by up to 0.2%, which is averaged out in the structure that is given."]}, "run_times": {"this_property": ["Our DFT code, r²SCAN single point with electric field gradients (16 atoms, 640 k-points, spin-polarised): 17 min on 16 vCPUs (AMD EPYC).", "Our DFT code, r²SCAN single point with electric field gradients (16 atoms, 288 k-points, spin-polarised): 5.8 min on 32 vCPUs (AMD EPYC).", "Our DFT code, r²SCAN single point (16 atoms, 288 k-points, spin-polarised): 5.2 min on 32 vCPUs (AMD EPYC).", "Together these used 10 vCPU-hours."]}}